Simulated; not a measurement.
{"formula": "CuAuGa", "space_group": "P4_2/mmc", "property": "orbital make-up of the electronic states", "method": {"name": "r²SCAN, with Löwdin's projections of the states", "program": "our DFT code", "known_error": "In our tests on 61 crystals, our DFT code and VASP agreed within 0.05 eV on a centre and 1 point on a share nine times in ten, but another choice of orbitals often changes a share by 10 to 60% of itself, and typically moves a centre by 0.1 eV, or by 0.3 for an early metal's d and 0.7 for a metal's p."}, "notes": ["Our DFT code projects the states on free atoms' orbitals, made orthogonal by Löwdin's method, and our own script averages over energy, so counts and shares are approximate.", "A shell's centre is the mean energy of the middle 80% of its filled states, over all its element's atoms, and its marks are the means around their 10% and 90% points. Its count includes its share of the bonds, so a formally empty shell has one too.", "Energies are from the Fermi level, and states are counted down to −12 eV, or −17 for Ga 4s and Ga 4p. A shell may have gaps between its marks, so its centre is a mean and needn't be a level. Weight in a distant band can pull a mark far out, and the centre too.", "Densities of states are of both spins, and are converged to about 5%, except beside narrow peaks and in dips. Those at the Fermi level are averaged over about 0.1 eV, so beside a steep edge they take in its tail.", "The rest of the states lies in shells that aren't named, such as most elements' outer s, or in no orbital, as between the atoms. Most metals' empty p shells aren't projected on, so their neighbours' counts and shares take in part of that weight.", "These states are calculated without spin–orbit coupling, which would split Au 5d."], "structure": {"cell": {"a": 4.428, "c": 5.255}, "sites": [["Cu", "2e", 0, 0, 0.25], ["Au", "2c", 0, 0.5, 0], ["Ga", "2d", 0, 0.5, 0.5]], "relaxed_in": "r²SCAN", "starting_structure": "a calculated one from the Alexandria database"}, "values": {"filled_shells": {"Cu 3d": {"electrons_per_atom": 9.7, "centre_eV": -3.42, "lower_mark_eV": -5.3, "upper_mark_eV": -2.3}, "Au 5d": {"electrons_per_atom": 9.6, "centre_eV": -4.83, "lower_mark_eV": -6.3, "upper_mark_eV": -2.9}, "Ga 4s": {"electrons_per_atom": 1.4, "centre_eV": -6.45, "lower_mark_eV": -9.1, "upper_mark_eV": -1.4}, "Ga 4p": {"electrons_per_atom": 2.3, "centre_eV": -3.67, "lower_mark_eV": -7.2, "upper_mark_eV": -0.6}}, "states_at_the_fermi_level_per_eV_per_atom": 0.28, "mean_states_per_eV_per_atom_in_ranges_from_the_fermi_level": {"−1.5 to 0 eV": 0.32, "−0.3 to 0 eV": 0.26, "0 to 0.3 eV": 0.27, "0 to 1.5 eV": 0.29}, "shares_at_the_fermi_level_percent": {"Ga 4p": 49, "Cu 3d": 12, "Ga 4s": 11, "Au 5d": 9, "the rest": 19}, "states_at_the_fermi_level_per_eV_per_atom_of_its_element": {"Cu 3d": 0.1, "Au 5d": 0.079, "Ga 4s": 0.088, "Ga 4p": 0.4}}, "ground_state": {"method": "r²SCAN", "program": "our DFT code", "energy_above_hull_meV_per_atom": 79, "magnetic_order": "none"}, "notes_on_the_results": {"notes": ["Within 1.5 eV of the Fermi level the density of states, per eV and atom and averaged over about 0.1 eV, is highest (0.41) at −1.00 eV. Within 1.5 eV of the Fermi level it is lowest (0.26) at −0.20 eV."]}, "run_times": {"this_property": ["Our DFT code, r²SCAN single point with density of states (6 atoms, 448 k-points, 2,925-point k-mesh for the density of states): 18 s on 4 vCPUs (AMD EPYC)."]}}